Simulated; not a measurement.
{"formula": "Eu(OH)2Br", "space_group": "P2_1/m", "property": "band gap", "method": {"name": "HSE06, without phonons or spin–orbit coupling", "program": "dft", "known_error": "We have no test on trivalent europium, whose empty 4f level may set the gap, and in our tests on three chalcogenides of divalent europium, whose gaps start from 4f levels, HSE06 was 1 to 1.5 eV narrower than the measured gap."}, "notes": ["The least direct gap is taken within one spin.", "HSE06 with spin–orbit coupling isn't set up here for magnets.", "Spin–orbit coupling, which is left out, splits a partly filled f shell, and may change this gap markedly.", "Coordinates of k are in the reciprocal axes of the conventional cell.", "The remaining notes are on the crystal's structure and ground state.", "r²SCAN can make the volume of a compound of divalent Eu 5% too small. It also binds trivalent Eu too weakly, by about 0.6 eV for each Eu atom beyond its usual error, in our test against measurement."], "caution": "The crystal's structure or ground state is in some doubt; see the notes after the results.", "structure": {"cell": {"a": 6.14, "b": 3.837, "c": 7.041, "beta": 111.48}, "sites": [["Eu", "2e", 0.1943, 0.25, 0.3803], ["O", "2e", 0.0713, 0.25, 0.6615], ["O", "2e", 0.606, 0.25, 0.4256], ["H", "2e", 0.1902, 0.25, 0.7975], ["H", "2e", 0.6153, 0.25, 0.2913], ["Br", "2e", 0.7302, 0.25, 0.9373]], "relaxed_in": "r²SCAN+rVV10", "starting_structure": "a calculated one, made by putting other elements into a structure from the Materials Project or the Crystallography Open Database and relaxing it with the learned potential PET-OMat"}, "values": {"band_gap_eV": 1.75, "gap_type": "indirect", "valence_top_at": "Γ", "conduction_bottom_at": "zone-boundary point k = (0.5, 0, −0.5)", "least_direct_gap_eV": 1.8, "least_direct_gap_at": "Γ", "band_gap_with_spin_orbit_eV": null}, "ground_state": {"method": "r²SCAN+rVV10", "program": "dft", "energy_above_hull_meV_per_atom": 0, "band_gap_eV": 0.0, "magnetic_order": "ferromagnetic", "kind_of_order_is_decided_in_this_method": false}, "notes_on_the_results": {"notes": ["Both edges belong to the majority spin.", "The structure was relaxed as a metal's, since r²SCAN+rVV10 leaves it no gap.", "The remaining notes are on the crystal's structure and ground state.", "The crystal's strongest bonds, judged by their lengths, formed layers before its relaxation, and now form a three-dimensional network.", "Its Eu has a moment of about 6 μB, which marks it as trivalent, or nearly so. The real trivalent ion has no moment in its ground state, since its orbital moment, which is left out here, cancels its spin. r²SCAN+rVV10 also puts its one empty majority-spin 4f level at or just above the Fermi level, which closes any real gap or makes it far too narrow.", "The magnetic order is undecided, since the lowest states are too close to rank with confidence.", "r²SCAN puts europium's filled 4f states too high, which often closes a gap, and then makes its magnetic order unreliable. In that functional the crystal's electrons nearly fill whole bands, so the real one may well be a semiconductor.", "r²SCAN+rVV10 can choose the wrong magnetic order in a metal."]}, "run_times": {"this_property": ["HSE06 single point with band energies (12 atoms, 96 k-points, bands at 7 k-points, spin-polarised): 73 s on 16 vCPUs (Intel Xeon)."]}}